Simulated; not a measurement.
{"formula": "Ta2VO6", "space_group": "P-31m", "property": "infrared spectrum", "method": {"name": "r²SCAN+U (U = 1 eV on V), from the harmonic vibrations at Γ and the Born charges, with those charges from Berry phases, and with the electronic permittivity in HSE06", "program": "dft", "known_error": "In our tests of r²SCAN on 200 measured infrared and Raman lines of 41 crystals, half of the frequencies were within 1.6% and nine in ten within 7%, soft ones worst, but no intensity was compared with a measurement; none of those tests was on a magnet."}, "notes": ["In our tests HSE06's electronic permittivity was 5% below the measured one in MnO, and 7 to 25% below PBEsol+U's in four oxides.", "By symmetry, the optical modes are 2A1g + 4Eg, seen in Raman spectra alone; 3A2u + 4Eu, seen in infrared spectra alone; and A1u + 2A2g, seen in neither.", "Only a few kinds of bond are examined in naming a mode's motion, so it may also stretch others.", "The lines are at their harmonic, transverse frequencies, and a negative one is imaginary. Stability away from Γ wasn't calculated. Intensities are areas, averaged over directions and for a mole of the formula as it's written. A relative one has the largest as 100, and is null where symmetry forbids the line. Brackets give the direction of the field that is absorbed. Only the main shares of the kinetic energy are given.", "The values leave out spin–orbit coupling.", "The remaining notes are on the crystal's structure and ground state.", "In our tests on oxides, the gap in r²SCAN with a U missed measured ones by 0.5 eV on average, and was about as often too wide as too narrow.", "r²SCAN+U can choose the wrong magnetic order, or give one to a crystal that really has none."], "caution": "Some of these results are doubtful; see the notes after them.", "structure": {"cell": {"a": 5.214, "c": 4.507}, "sites": [["Ta", "2c", "1/3", "2/3", 0], ["V", "1b", 0, 0, 0.5], ["O", "6k", 0.3531, 0, 0.2332]], "relaxed_in": "r²SCAN+U (U = 1 eV on V)", "starting_structure": "a calculated one from the Alexandria database"}, "values": {"infrared_active_lines": 7, "strongest_line_cm-1": null, "as_calculated_for_the_unstable_structure": {"strongest_line_cm-1": 247, "its_intensity_km_per_mol": 4820, "total_intensity_km_per_mol": 10378, "highest_polar_longitudinal_frequency_cm-1": 718, "lines": [{"frequency_cm-1": -41, "symmetry": "A2g", "relative_intensity": null, "raman_active": false, "kinetic_energy": "Ta 100%"}, {"frequency_cm-1": 214, "symmetry": "Eu (⊥ c)", "relative_intensity": 29, "raman_active": false, "kinetic_energy": "V 54%, Ta 24%, O 22%"}, {"frequency_cm-1": 224, "symmetry": "A2u (∥ c)", "relative_intensity": 3, "raman_active": false, "kinetic_energy": "V 81%, O 16%"}, {"frequency_cm-1": 239, "symmetry": "Eg", "relative_intensity": null, "raman_active": true, "kinetic_energy": "Ta 71%, O 29%"}, {"frequency_cm-1": 247, "symmetry": "Eu (⊥ c)", "relative_intensity": 100, "raman_active": false, "kinetic_energy": "O 62%, V 36%"}, {"frequency_cm-1": 271, "symmetry": "A2u (∥ c)", "relative_intensity": 0, "raman_active": false, "kinetic_energy": "O 80%"}, {"frequency_cm-1": 285, "symmetry": "Eg", "relative_intensity": null, "raman_active": true, "kinetic_energy": "O 73%, Ta 27%"}, {"frequency_cm-1": 381, "symmetry": "A1g", "relative_intensity": null, "raman_active": true, "kinetic_energy": "O 100%"}, {"frequency_cm-1": 419, "symmetry": "A2g", "relative_intensity": null, "raman_active": false, "kinetic_energy": "O 100%", "motion": "stretches Ta–O"}, {"frequency_cm-1": 429, "symmetry": "Eu (⊥ c)", "relative_intensity": 53, "raman_active": false, "kinetic_energy": "O 99%", "motion": "stretches Ta–O"}, {"frequency_cm-1": 508, "symmetry": "A2u (∥ c)", "relative_intensity": 29, "raman_active": false, "kinetic_energy": "O 85%, Ta 15%", "motion": "stretches Ta–O"}, {"frequency_cm-1": 524, "symmetry": "Eg", "relative_intensity": null, "raman_active": true, "kinetic_energy": "O 100%", "motion": "stretches Ta–O"}, {"frequency_cm-1": 542, "symmetry": "Eu (⊥ c)", "relative_intensity": 1, "raman_active": false, "kinetic_energy": "O 99%", "motion": "stretches Ta–O"}, {"frequency_cm-1": 632, "symmetry": "Eg", "relative_intensity": null, "raman_active": true, "kinetic_energy": "O 98%", "motion": "stretches Ta–O"}, {"frequency_cm-1": 699, "symmetry": "A1g", "relative_intensity": null, "raman_active": true, "kinetic_energy": "O 100%", "motion": "stretches Ta–O"}, {"frequency_cm-1": 735, "symmetry": "A1u", "relative_intensity": null, "raman_active": false, "kinetic_energy": "O 100%", "motion": "stretches Ta–O"}]}}, "ground_state": {"method": "r²SCAN+U", "program": "dft", "energy_above_hull_meV_per_atom": 88, "magnetic_order": "antiferromagnetic"}, "notes_on_the_results": {"notes": ["No line or strength counts as a value, since the structure is unstable.", "The Born charges, as means over directions and each element's atoms, are 6.45 for Ta, 2.30 for V and −2.53 for O. A line's dipole needn't follow from the mean Born charges, since their principal values run from 3.91 to 7.72 for Ta and from −3.97 to −1.03 for O.", "An imaginary frequency means that in r²SCAN+U the crystal would distort along that vibration. Moving the atoms along the vibration at 41i cm⁻¹ would lower the space group to P-3.", "The remaining notes are on the crystal's structure and ground state.", "The crystal lies 88 meV per atom above another structure of this formula, a measured one (COD 1001151) in space group P4_2/mnm."]}, "run_times": {"this_property": ["r²SCAN+U finite-difference Γ-point phonons with their ground state (18 atoms, 75 k-points, spin-polarised): 2.0 min on 16 vCPUs (AMD EPYC).", "r²SCAN+U single point with Berry-phase polarisation (18 atoms, 144 k-points, spin-polarised): 17 s on 4 vCPUs (AMD EPYC).", "r²SCAN+U single point with Berry-phase polarisation, 6 runs (18 atoms, 144 k-points, spin-polarised): 19 to 36 s each on 16 vCPUs, summing to 2.9 min.", "HSE06 single point (18 atoms, 32 k-points, spin-polarised): 30 s on 16 vCPUs (AMD EPYC).", "HSE06 DFPT permittivity and Born charges with their ground state (18 atoms, 32 k-points, further k-points of its own for the field's response, spin-polarised): 3.4 min on 32 vCPUs (AMD EPYC).", "Together these used 3.3 vCPU-hours."]}}